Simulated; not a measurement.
{"material": "amorphous Mg₀.₅Ta₀.₅O₁.₀₇N₀.₄₆ on GaN", "family": "amorphous insulators on GaN and silicon carbide", "design": {"channel": "GaN", "host": "Ta", "guest": "Mg", "share": 0.5, "nitrogen": 0.3}, "what": "one periodic stack of amorphous Mg₀.₅Ta₀.₅O₁.₀₇N₀.₄₆ and GaN(0001), with two interfaces", "formula": "Ga120Mg24Ta24H18N144O57", "method": "Quenched from the melt with the learned potential PET-MAD, and partly relaxed in r²SCAN with the channel's inner planes held. The barriers use this stack's line-up, HSE06 edges for the channel, and dielectric-dependent PBE0 edges for the vibrating glass. The channel is two mirrored halves, whose backs are capped with hydrogen and face each other across a gap.", "check_against_measurements": {"summary": "Barriers for holes were compared with 18 photoemission values from three groups, mostly of simple oxides on GaN. A change of insulator within one group's values was 0.63 eV off, against 1.03 eV for predicting no change, but among the metal oxides alone it was hardly better than predicting no change. Barriers for electrons failed the same check (1.6 eV off, no better than no change), and oxynitrides, the interface's own dipole and the other properties are unchecked.", "properties": {"barrier for holes": {"bar": "missed, with an error in a change of 0.63 eV, where 0.5 was allowed and predicting no change gives 1.03", "least_change_taken_as_resolved": "0.65 eV"}}, "failed": {"barrier for electrons": "an error in a change of 1.63 eV, against a bar of 0.50 and 1.60 for predicting no change"}}, "known_limit": "Against 12 measured cases on GaN and SiC, ten of this method's conduction edges were within about 0.8 eV, as often high as low. MgO's was about 3 eV too low, and that of an oxide of Al and Ti 1.5 eV too high. So a change in the barrier for electrons between insulators was no better than predicting none.", "caveats": ["By our own rule, a cell is partly crystallised if its cations' strongest Bragg peak is over half a perfect crystal's. Glassy ones have 0.15 to 0.4 of it, and some lie between.", "The hybrid's gaps of these glasses can miss those of real films by about 2 eV either way. Silica's is 9.9 eV against a measured 8.9 (Afanas'ev and Stesmans, 2000), and MgO's barriers on GaN are 2.3 eV for holes and 0.1 for electrons, against a measured 1.2 and 2.8 (Supardan and colleagues, 2019)."], "why_null": "On GaN, this method put the conduction edge about 3 eV too low for MgO, and 1.5 eV too high for an oxide of Al and Ti, so it gives no barrier for electrons for insulators like those.", "against_photoemission": "This very pair wasn't compared. In the check's MgO on GaN, the insulator's conduction edge over the channel's valence edge is 2.91 eV below one group's measured value, and the barrier for holes is 1.12 eV above one group's measured value. In the check's Ta₂O₅ on GaN, the insulator's conduction edge over the channel's valence edge is 0.78 eV above one group's measured value, and the barrier for holes is 0.44 eV above one group's measured value. Nitrogen moves the valence edge, and this design may miss by another amount.", "quench_ps": 13.8, "partly_crystallised": false, "strongest_bragg_peak_of_the_cations": 0.196, "barriers_ev": {"electrons": null, "holes": 0.403}, "r2scan_gap_at_one_k_point_ev": 2.106, "largest_force_left_ev_angstrom": 0.098, "structure_from_learned_potential": {"lattice_angstrom": [[9.567, 5.524, 0.0], [-9.567, 5.524, 0.0], [0.0, 0.0, 46.932]], "sites_fractional": [["Ga", 0.0043, 0.5051, 0.5961], ["Ga", 0.1715, 0.8384, 0.5992], ["Ga", 0.0026, 0.0008, 0.5967], ["Ga", 0.1722, 0.3366, 0.5971], ["Ga", 0.3365, 0.6694, 0.5976], ["Ga", 0.3366, 0.1678, 0.6005], ["Ga", 0.5022, 0.5028, 0.598], ["Ga", 0.671, 0.838, 0.5985], ["Ga", 0.5056, 0.0039, 0.5981], ["Ga", 0.6726, 0.3365, 0.5971], ["Ga", 0.8384, 0.6708, 0.5969], ["Ga", 0.8374, 0.1686, 0.5966], ["N", 0.1728, 0.6729, 0.5843], ["N", 0.3396, 0.0051, 0.5849], ["N", 0.1713, 0.1682, 0.5849], ["N", 0.3373, 0.5039, 0.5839], ["N", 0.503, 0.8361, 0.5846], ["N", 0.5025, 0.335, 0.5853], ["N", 0.6682, 0.6692, 0.5845], ["N", 0.8369, 0.0015, 0.5835], ["N", 0.6703, 0.1694, 0.5838], ["N", 0.8354, 0.5026, 0.5832], ["N", 0.0049, 0.8369, 0.5832], ["N", 0.0051, 0.3355, 0.5832], ["Ga", 0.1678, 0.6682, 0.5426], ["Ga", 0.3339, 0.0008, 0.5432], ["Ga", 0.1676, 0.1666, 0.5428], ["Ga", 0.334, 0.5007, 0.5423], ["Ga", 0.5006, 0.8339, 0.5428], ["Ga", 0.4998, 0.3331, 0.5431], ["Ga", 0.6668, 0.6671, 0.5428], ["Ga", 0.8337, 0.9999, 0.5422], ["Ga", 0.6668, 0.1668, 0.5423], ["Ga", 0.8333, 0.5003, 0.542], ["Ga", 0.0009, 0.8338, 0.5422], ["Ga", 0.0007, 0.3334, 0.5421], ["N", 0.0, 0.5, 0.5289], ["N", 0.1667, 0.8333, 0.5289], ["N", 0.0, 0.0, 0.5289], ["N", 0.1667, 0.3333, 0.5289], ["N", 0.3333, 0.6667, 0.5289], ["N", 0.3333, 0.1667, 0.5289], ["N", 0.5, 0.5, 0.5289], ["N", 0.6667, 0.8333, 0.5289], ["N", 0.5, 0.0, 0.5289], ["N", 0.6667, 0.3333, 0.5289], ["N", 0.8333, 0.6667, 0.5289], ["N", 0.8333, 0.1667, 0.5289], ["Ga", 0.0, 0.5, 0.4872], ["Ga", 0.1667, 0.8333, 0.4872], ["Ga", 0.0, 0.0, 0.4872], ["Ga", 0.1667, 0.3333, 0.4872], ["Ga", 0.3333, 0.6667, 0.4872], ["Ga", 0.3333, 0.1667, 0.4872], ["Ga", 0.5, 0.5, 0.4872], ["Ga", 0.6667, 0.8333, 0.4872], ["Ga", 0.5, 0.0, 0.4872], ["Ga", 0.6667, 0.3333, 0.4872], ["Ga", 0.8333, 0.6667, 0.4872], ["Ga", 0.8333, 0.1667, 0.4872], ["N", 0.1667, 0.6667, 0.4735], ["N", 0.3333, 1.0, 0.4735], ["N", 0.1667, 0.1667, 0.4735], ["N", 0.3333, 0.5, 0.4735], ["N", 0.5, 0.8333, 0.4735], ["N", 0.5, 0.3333, 0.4735], ["N", 0.6667, 0.6667, 0.4735], ["N", 0.8333, 1.0, 0.4735], ["N", 0.6667, 0.1667, 0.4735], ["N", 0.8333, 0.5, 0.4735], ["N", 0.0, 0.8333, 0.4735], ["N", 1.0, 0.3333, 0.4735], ["Ga", 0.1667, 0.6667, 0.4318], ["Ga", 0.3333, 1.0, 0.4318], ["Ga", 0.1667, 0.1667, 0.4318], ["Ga", 0.3333, 0.5, 0.4318], ["Ga", 0.5, 0.8333, 0.4318], ["Ga", 0.5, 0.3333, 0.4318], ["Ga", 0.6667, 0.6667, 0.4318], ["Ga", 0.8333, 1.0, 0.4318], ["Ga", 0.6667, 0.1667, 0.4318], ["Ga", 0.8333, 0.5, 0.4318], ["Ga", 0.0, 0.8333, 0.4318], ["Ga", 1.0, 0.3333, 0.4318], ["N", 0.0, 0.5, 0.4182], ["N", 0.1667, 0.8333, 0.4182], ["N", 0.0, 0.0, 0.4182], ["N", 0.1667, 0.3333, 0.4182], ["N", 0.3333, 0.6667, 0.4182], ["N", 0.3333, 0.1667, 0.4182], ["N", 0.5, 0.5, 0.4182], ["N", 0.6667, 0.8333, 0.4182], ["N", 0.5, 0.0, 0.4182], ["N", 0.6667, 0.3333, 0.4182], ["N", 0.8333, 0.6667, 0.4182], ["N", 0.8333, 0.1667, 0.4182], ["Ga", 0.0, 0.5, 0.3765], ["Ga", 0.1667, 0.8333, 0.3765], ["Ga", 0.0, 0.0, 0.3765], ["Ga", 0.1667, 0.3333, 0.3765], ["Ga", 0.3333, 0.6667, 0.3765], ["Ga", 0.3333, 0.1667, 0.3765], ["Ga", 0.5, 0.5, 0.3765], ["Ga", 0.6667, 0.8333, 0.3765], ["Ga", 0.5, 0.0, 0.3765], ["Ga", 0.6667, 0.3333, 0.3765], ["Ga", 0.8333, 0.6667, 0.3765], ["Ga", 0.8333, 0.1667, 0.3765], ["N", 0.1667, 0.6667, 0.3628], ["N", 0.3333, 1.0, 0.3628], ["N", 0.1667, 0.1667, 0.3628], ["N", 0.3333, 0.5, 0.3628], ["N", 0.5, 0.8333, 0.3628], ["N", 0.5, 0.3333, 0.3628], ["N", 0.6667, 0.6667, 0.3628], ["N", 0.8333, 1.0, 0.3628], ["N", 0.6667, 0.1667, 0.3628], ["N", 0.8333, 0.5, 0.3628], ["N", 0.0, 0.8333, 0.3628], ["N", 1.0, 0.3333, 0.3628], ["H", 0.3333, 1.0, 0.3411], ["H", 0.1667, 0.1667, 0.3411], ["H", 0.3333, 0.5, 0.3411], ["H", 0.5, 0.8333, 0.3411], ["H", 0.6667, 0.6667, 0.3411], ["H", 0.6667, 0.1667, 0.3411], ["H", 0.8333, 0.5, 0.3411], ["H", 0.0, 0.8333, 0.3411], ["H", 1.0, 0.3333, 0.3411], ["Ga", 0.9963, 0.4944, 0.0024], ["Ga", 0.1636, 0.8296, 0.9981], ["Ga", 0.9986, 0.9979, 0.0], ["Ga", 0.1657, 0.3303, 0.9993], ["Ga", 0.3334, 0.666, 0.0012], ["Ga", 0.327, 0.1618, 0.9954], ["Ga", 0.4992, 0.4979, 0.0031], ["Ga", 0.6693, 0.8298, 0.0005], ["Ga", 0.4982, 0.9979, 0.0007], ["Ga", 0.663, 0.3234, 0.0013], ["Ga", 0.8295, 0.658, 0.9999], ["Ga", 0.8332, 0.1609, 0.0003], ["N", 0.1647, 0.6645, 0.0137], ["N", 0.3296, 0.9979, 0.0123], ["N", 0.1659, 0.1645, 0.0129], ["N", 0.3317, 0.4989, 0.0139], ["N", 0.5007, 0.831, 0.0131], ["N", 0.4949, 0.3261, 0.0136], ["N", 0.6674, 0.6632, 0.0148], ["N", 0.8336, 0.9963, 0.0146], ["N", 0.6658, 0.1599, 0.0148], ["N", 0.8295, 0.4931, 0.0143], ["N", 0.9971, 0.8283, 0.0128], ["N", 0.9984, 0.3287, 0.0141], ["Ga", 0.1666, 0.6674, 0.0554], ["Ga", 0.3325, 0.0005, 0.0544], ["Ga", 0.1674, 0.1664, 0.0546], ["Ga", 0.3326, 0.4996, 0.0556], ["Ga", 0.5006, 0.8334, 0.0553], ["Ga", 0.4986, 0.3311, 0.0551], ["Ga", 0.6675, 0.6667, 0.0558], ["Ga", 0.8338, 0.9998, 0.0556], ["Ga", 0.6669, 0.1658, 0.0558], ["Ga", 0.8325, 0.4994, 0.0557], ["Ga", 0.9999, 0.8329, 0.0547], ["Ga", 0.9998, 0.3321, 0.0555], ["N", 0.0, 0.5, 0.069], ["N", 0.1667, 0.8333, 0.069], ["N", 0.0, 0.0, 0.069], ["N", 0.1667, 0.3333, 0.069], ["N", 0.3333, 0.6667, 0.069], ["N", 0.3333, 0.1667, 0.069], ["N", 0.5, 0.5, 0.069], ["N", 0.6667, 0.8333, 0.069], ["N", 0.5, 0.0, 0.069], ["N", 0.6667, 0.3333, 0.069], ["N", 0.8333, 0.6667, 0.069], ["N", 0.8333, 0.1667, 0.069], ["Ga", 0.0, 0.5, 0.1107], ["Ga", 0.1667, 0.8333, 0.1107], ["Ga", 0.0, 0.0, 0.1107], ["Ga", 0.1667, 0.3333, 0.1107], ["Ga", 0.3333, 0.6667, 0.1107], ["Ga", 0.3333, 0.1667, 0.1107], ["Ga", 0.5, 0.5, 0.1107], ["Ga", 0.6667, 0.8333, 0.1107], ["Ga", 0.5, 0.0, 0.1107], ["Ga", 0.6667, 0.3333, 0.1107], ["Ga", 0.8333, 0.6667, 0.1107], ["Ga", 0.8333, 0.1667, 0.1107], ["N", 0.1667, 0.6667, 0.1243], ["N", 0.3333, 1.0, 0.1243], ["N", 0.1667, 0.1667, 0.1243], ["N", 0.3333, 0.5, 0.1243], ["N", 0.5, 0.8333, 0.1243], ["N", 0.5, 0.3333, 0.1243], ["N", 0.6667, 0.6667, 0.1243], ["N", 0.8333, 1.0, 0.1243], ["N", 0.6667, 0.1667, 0.1243], ["N", 0.8333, 0.5, 0.1243], ["N", 0.0, 0.8333, 0.1243], ["N", 1.0, 0.3333, 0.1243], ["Ga", 0.1667, 0.6667, 0.166], ["Ga", 0.3333, 1.0, 0.166], ["Ga", 0.1667, 0.1667, 0.166], ["Ga", 0.3333, 0.5, 0.166], ["Ga", 0.5, 0.8333, 0.166], ["Ga", 0.5, 0.3333, 0.166], ["Ga", 0.6667, 0.6667, 0.166], ["Ga", 0.8333, 1.0, 0.166], ["Ga", 0.6667, 0.1667, 0.166], ["Ga", 0.8333, 0.5, 0.166], ["Ga", 0.0, 0.8333, 0.166], ["Ga", 1.0, 0.3333, 0.166], ["N", 0.0, 0.5, 0.1797], ["N", 0.1667, 0.8333, 0.1797], ["N", 0.0, 0.0, 0.1797], ["N", 0.1667, 0.3333, 0.1797], ["N", 0.3333, 0.6667, 0.1797], ["N", 0.3333, 0.1667, 0.1797], ["N", 0.5, 0.5, 0.1797], ["N", 0.6667, 0.8333, 0.1797], ["N", 0.5, 0.0, 0.1797], ["N", 0.6667, 0.3333, 0.1797], ["N", 0.8333, 0.6667, 0.1797], ["N", 0.8333, 0.1667, 0.1797], ["Ga", 0.0, 0.5, 0.2214], ["Ga", 0.1667, 0.8333, 0.2214], ["Ga", 0.0, 0.0, 0.2214], ["Ga", 0.1667, 0.3333, 0.2214], ["Ga", 0.3333, 0.6667, 0.2214], ["Ga", 0.3333, 0.1667, 0.2214], ["Ga", 0.5, 0.5, 0.2214], ["Ga", 0.6667, 0.8333, 0.2214], ["Ga", 0.5, 0.0, 0.2214], ["Ga", 0.6667, 0.3333, 0.2214], ["Ga", 0.8333, 0.6667, 0.2214], ["Ga", 0.8333, 0.1667, 0.2214], ["N", 0.1667, 0.6667, 0.235], ["N", 0.3333, 1.0, 0.235], ["N", 0.1667, 0.1667, 0.235], ["N", 0.3333, 0.5, 0.235], ["N", 0.5, 0.8333, 0.235], ["N", 0.5, 0.3333, 0.235], ["N", 0.6667, 0.6667, 0.235], ["N", 0.8333, 1.0, 0.235], ["N", 0.6667, 0.1667, 0.235], ["N", 0.8333, 0.5, 0.235], ["N", 0.0, 0.8333, 0.235], ["N", 1.0, 0.3333, 0.235], ["H", 0.3333, 1.0, 0.2567], ["H", 0.1667, 0.1667, 0.2567], ["H", 0.3333, 0.5, 0.2567], ["H", 0.5, 0.8333, 0.2567], ["H", 0.6667, 0.6667, 0.2567], ["H", 0.6667, 0.1667, 0.2567], ["H", 0.8333, 0.5, 0.2567], ["H", 0.0, 0.8333, 0.2567], ["H", 1.0, 0.3333, 0.2567], ["Mg", 0.1608, 0.1995, 0.9333], ["Mg", 0.0487, 0.2973, 0.8275], ["N", 0.747, 0.4389, 0.7943], ["O", 0.859, 0.8602, 0.6837], ["O", 0.4497, 0.8035, 0.8458], ["N", 0.8485, 0.3208, 0.6831], ["O", 0.3845, 0.8643, 0.9019], ["O", 0.5167, 0.3978, 0.7397], ["O", 0.2458, 0.7054, 0.7466], ["O", 0.1634, 0.5134, 0.9041], ["Mg", 0.6331, 0.3268, 0.716], ["Ta", 0.665, 0.1276, 0.9403], ["O", 0.9039, 0.8373, 0.794], ["Ta", 0.83, 0.9752, 0.9354], ["O", 0.5393, 0.1974, 0.6838], ["O", 0.0473, 0.6682, 0.7918], ["Ta", 0.1602, 0.5033, 0.9446], ["N", 0.6544, 0.3026, 0.9607], ["N", 0.5052, 0.672, 0.685], ["O", 0.9149, 0.5194, 0.9011], ["O", 0.9975, 0.1643, 0.6821], ["Mg", 0.7164, 0.7372, 0.7765], ["O", 0.7176, 0.6772, 0.737], ["O", 0.9073, 0.2529, 0.7468], ["N", 0.2824, 0.0194, 0.7555], ["O", 0.3841, 0.3935, 0.6885], ["N", 0.0247, 0.81, 0.7386], ["Ta", 0.1415, 0.0036, 0.7297], ["O", 0.322, 0.6251, 0.7962], ["O", 0.4934, 0.9963, 0.9605], ["N", 0.1666, 0.3542, 0.9594], ["Mg", 0.3743, 0.2251, 0.8406], ["N", 0.9999, 0.4904, 0.6354], ["O", 0.9781, 0.6803, 0.6856], ["Ta", 0.5247, 0.8577, 0.8833], ["O", 0.0892, 0.1167, 0.7503], ["N", 0.8501, 0.6826, 0.6367], ["Mg", 0.8262, 0.138, 0.8873], ["O", 0.3216, 0.8715, 0.7943], ["N", 0.8548, 0.4886, 0.7363], ["O", 0.0137, 0.8696, 0.8594], ["O", 0.0821, 0.6147, 0.8468], ["Ta", 0.3457, 0.4795, 0.8769], ["O", 0.4853, 0.6659, 0.8918], ["O", 0.3118, 0.6692, 0.9602], ["N", 0.6191, 0.2328, 0.7558], ["O", 0.3839, 0.8699, 0.6834], ["Ta", 0.0053, 0.3477, 0.6538], ["N", 0.8137, 0.1301, 0.9604], ["O", 0.7501, 0.575, 0.8631], ["Mg", 0.2669, 0.7157, 0.8262], ["O", 0.696, 0.819, 0.9623], ["O", 0.2814, 0.3321, 0.9015], ["O", 0.6009, 0.8179, 0.7864], ["Mg", 0.3272, 0.8506, 0.9418], ["O", 0.997, 0.9959, 0.9601], ["Ta", 0.861, 0.6432, 0.7187], ["Ta", 0.5007, 0.8297, 0.6644], ["N", 0.8338, 0.8092, 0.9148], ["Ta", 0.4267, 0.7358, 0.7657], ["Mg", 0.6725, 0.192, 0.839], ["Mg", 0.003, 0.207, 0.7757], ["O", 0.9232, 0.092, 0.8141], ["O", 0.4294, 0.2286, 0.7983], ["Mg", 0.8497, 0.5114, 0.6579], ["O", 0.6698, 0.0321, 0.86], ["O", 0.1749, 0.0214, 0.6891], ["O", 0.5195, 0.0083, 0.6384], ["Mg", 0.5068, 0.339, 0.6585], ["Ta", 0.0035, 0.8251, 0.6575], ["N", 0.6833, 0.5287, 0.6911], ["Ta", 0.1647, 0.7912, 0.7659], ["Ta", 0.9647, 0.9507, 0.8249], ["N", 0.187, 0.352, 0.638], ["N", 0.7251, 0.2499, 0.9064], ["O", 0.9746, 0.2884, 0.8659], ["Ta", 0.6919, 0.3775, 0.8836], ["O", 0.5942, 0.074, 0.8053], ["N", 0.1663, 0.862, 0.6385], ["Mg", 0.341, 0.0076, 0.6628], ["Mg", 0.3361, 0.4724, 0.8122], ["O", 0.6794, 0.0109, 0.6817], ["O", 0.2117, 0.4778, 0.8499], ["Ta", 0.8346, 0.9955, 0.663], ["Mg", 0.676, 0.6547, 0.9403], ["Mg", 0.9888, 0.8206, 0.9454], ["O", 0.5471, 0.2484, 0.8588], ["N", 0.6054, 0.4387, 0.9119], ["Mg", 0.2279, 0.1587, 0.785], ["O", 0.827, 0.3901, 0.8517], ["N", 0.3293, 0.1876, 0.9546], ["Mg", 0.6221, 0.5845, 0.8354], ["O", 0.3626, 0.6708, 0.6388], ["O", 0.5223, 0.5038, 0.9635], ["Ta", 0.543, 0.553, 0.7129], ["N", 0.6721, 0.9757, 0.9149], ["O", 0.9703, 0.1138, 0.912], ["N", 0.4291, 0.4335, 0.8471], ["N", 0.7575, 0.8258, 0.8464], ["Ta", 0.5105, 0.3418, 0.9462], ["O", 0.5029, 0.9326, 0.7507], ["O", 0.4975, 0.5019, 0.6383], ["O", 0.9371, 0.3515, 0.7984], ["Ta", 0.3258, 0.4985, 0.6636], ["Mg", 0.9934, 0.2967, 0.7109], ["Ta", 0.5721, 0.3874, 0.7791], ["Mg", 0.6376, 0.9214, 0.8235], ["Ta", 0.8204, 0.3484, 0.7657], ["O", 0.1577, 0.827, 0.9586], ["Mg", 0.9254, 0.5184, 0.818], ["O", 0.3399, 0.1756, 0.6405], ["O", 0.4557, 0.618, 0.7428], ["Ta", 0.0178, 0.4741, 0.8741], ["Ta", 0.4796, 0.053, 0.7737], ["Ta", 0.6882, 0.1862, 0.6629], ["O", 0.9983, 0.491, 0.9614], ["Mg", 0.1685, 0.1633, 0.6604], ["O", 0.1614, 0.4532, 0.6859], ["O", 0.1834, 0.3057, 0.7967], ["N", 0.6814, 0.8539, 0.6389], ["O", 0.6762, 0.3327, 0.6378], ["Mg", 0.8324, 0.4755, 0.9411], ["O", 0.5669, 0.5469, 0.7943], ["O", 0.834, 0.6408, 0.9603], ["N", 0.8407, 0.1701, 0.6372], ["Mg", 0.6747, 0.6713, 0.6559], ["O", 0.1655, 0.0698, 0.8231], ["O", 0.9978, 0.0011, 0.6383], ["Ta", 0.837, 0.7649, 0.875]]}, "structure_after_r2scan": {"lattice_angstrom": [[9.567, 5.524, 0.0], [-9.567, 5.524, 0.0], [0.0, 0.0, 46.932]], "sites_fractional": [["Ga", 0.0037, 0.5049, 0.5963], ["Ga", 0.171, 0.8389, 0.5993], ["Ga", 0.0019, 0.0011, 0.5966], ["Ga", 0.1718, 0.337, 0.5973], ["Ga", 0.3366, 0.67, 0.5976], ["Ga", 0.3366, 0.1685, 0.6004], ["Ga", 0.5018, 0.5031, 0.5981], ["Ga", 0.6703, 0.8378, 0.5986], ["Ga", 0.5052, 0.0043, 0.5981], ["Ga", 0.6722, 0.3366, 0.5971], ["Ga", 0.8378, 0.6707, 0.5968], ["Ga", 0.8367, 0.1687, 0.5968], ["N", 0.1726, 0.6731, 0.5844], ["N", 0.3392, 0.0055, 0.5849], ["N", 0.171, 0.1685, 0.585], ["N", 0.3372, 0.5045, 0.584], ["N", 0.5027, 0.8366, 0.5846], ["N", 0.5026, 0.3356, 0.5853], ["N", 0.6679, 0.6694, 0.5844], ["N", 0.8364, 0.0018, 0.5836], ["N", 0.67, 0.1697, 0.5839], ["N", 0.8352, 0.5026, 0.5833], ["N", 0.0046, 0.8375, 0.5832], ["N", 0.0046, 0.3356, 0.5832], ["Ga", 0.1678, 0.6682, 0.5427], ["Ga", 0.334, 0.0009, 0.5433], ["Ga", 0.1676, 0.1668, 0.5429], ["Ga", 0.3339, 0.5008, 0.5424], ["Ga", 0.5005, 0.8339, 0.5428], ["Ga", 0.4999, 0.3332, 0.5432], ["Ga", 0.6667, 0.6671, 0.5428], ["Ga", 0.8336, 0.9999, 0.5423], ["Ga", 0.6668, 0.1669, 0.5424], ["Ga", 0.8333, 0.5003, 0.5421], ["Ga", 0.0009, 0.8339, 0.5423], ["Ga", 0.0006, 0.3334, 0.5422], ["N", 0.0, 0.5, 0.5289], ["N", 0.1667, 0.8333, 0.5289], ["N", 0.0, 0.0, 0.5289], ["N", 0.1667, 0.3333, 0.5289], ["N", 0.3333, 0.6667, 0.5289], ["N", 0.3333, 0.1667, 0.5289], ["N", 0.5, 0.5, 0.5289], ["N", 0.6667, 0.8333, 0.5289], ["N", 0.5, 0.0, 0.5289], ["N", 0.6667, 0.3333, 0.5289], ["N", 0.8333, 0.6667, 0.5289], ["N", 0.8333, 0.1667, 0.5289], ["Ga", 0.0, 0.5, 0.4872], ["Ga", 0.1667, 0.8333, 0.4872], ["Ga", 0.0, 0.0, 0.4872], ["Ga", 0.1667, 0.3333, 0.4872], ["Ga", 0.3333, 0.6667, 0.4872], ["Ga", 0.3333, 0.1667, 0.4872], ["Ga", 0.5, 0.5, 0.4872], ["Ga", 0.6667, 0.8333, 0.4872], ["Ga", 0.5, 0.0, 0.4872], ["Ga", 0.6667, 0.3333, 0.4872], ["Ga", 0.8333, 0.6667, 0.4872], ["Ga", 0.8333, 0.1667, 0.4872], ["N", 0.1667, 0.6667, 0.4735], ["N", 0.3333, 1.0, 0.4735], ["N", 0.1667, 0.1667, 0.4735], ["N", 0.3333, 0.5, 0.4735], ["N", 0.5, 0.8333, 0.4735], ["N", 0.5, 0.3333, 0.4735], ["N", 0.6667, 0.6667, 0.4735], ["N", 0.8333, 1.0, 0.4735], ["N", 0.6667, 0.1667, 0.4735], ["N", 0.8333, 0.5, 0.4735], ["N", 0.0, 0.8333, 0.4735], ["N", 1.0, 0.3333, 0.4735], ["Ga", 0.1667, 0.6667, 0.4318], ["Ga", 0.3333, 1.0, 0.4318], ["Ga", 0.1667, 0.1667, 0.4318], ["Ga", 0.3333, 0.5, 0.4318], ["Ga", 0.5, 0.8333, 0.4318], ["Ga", 0.5, 0.3333, 0.4318], ["Ga", 0.6667, 0.6667, 0.4318], ["Ga", 0.8333, 1.0, 0.4318], ["Ga", 0.6667, 0.1667, 0.4318], ["Ga", 0.8333, 0.5, 0.4318], ["Ga", 0.0, 0.8333, 0.4318], ["Ga", 1.0, 0.3333, 0.4318], ["N", 0.0, 0.5, 0.4182], ["N", 0.1667, 0.8333, 0.4182], ["N", 0.0, 0.0, 0.4182], ["N", 0.1667, 0.3333, 0.4182], ["N", 0.3333, 0.6667, 0.4182], ["N", 0.3333, 0.1667, 0.4182], ["N", 0.5, 0.5, 0.4182], ["N", 0.6667, 0.8333, 0.4182], ["N", 0.5, 0.0, 0.4182], ["N", 0.6667, 0.3333, 0.4182], ["N", 0.8333, 0.6667, 0.4182], ["N", 0.8333, 0.1667, 0.4182], ["Ga", 0.0, 0.5, 0.3765], ["Ga", 0.1667, 0.8333, 0.3765], ["Ga", 0.0, 0.0, 0.3765], ["Ga", 0.1667, 0.3333, 0.3765], ["Ga", 0.3333, 0.6667, 0.3765], ["Ga", 0.3333, 0.1667, 0.3765], ["Ga", 0.5, 0.5, 0.3765], ["Ga", 0.6667, 0.8333, 0.3765], ["Ga", 0.5, 0.0, 0.3765], ["Ga", 0.6667, 0.3333, 0.3765], ["Ga", 0.8333, 0.6667, 0.3765], ["Ga", 0.8333, 0.1667, 0.3765], ["N", 0.1667, 0.6667, 0.3628], ["N", 0.3333, 1.0, 0.3628], ["N", 0.1667, 0.1667, 0.3628], ["N", 0.3333, 0.5, 0.3628], ["N", 0.5, 0.8333, 0.3628], ["N", 0.5, 0.3333, 0.3628], ["N", 0.6667, 0.6667, 0.3628], ["N", 0.8333, 1.0, 0.3628], ["N", 0.6667, 0.1667, 0.3628], ["N", 0.8333, 0.5, 0.3628], ["N", 0.0, 0.8333, 0.3628], ["N", 1.0, 0.3333, 0.3628], ["H", 0.3333, 1.0, 0.3411], ["H", 0.1667, 0.1667, 0.3411], ["H", 0.3333, 0.5, 0.3411], ["H", 0.5, 0.8333, 0.3411], ["H", 0.6667, 0.6667, 0.3411], ["H", 0.6667, 0.1667, 0.3411], ["H", 0.8333, 0.5, 0.3411], ["H", 0.0, 0.8333, 0.3411], ["H", 1.0, 0.3333, 0.3411], ["Ga", 0.9942, 0.4953, 0.0022], ["Ga", 0.1613, 0.8306, 0.9981], ["Ga", 0.996, 0.9992, 0.9998], ["Ga", 0.1632, 0.332, 0.999], ["Ga", 0.3312, 0.6669, 0.0009], ["Ga", 0.3241, 0.1627, 0.9953], ["Ga", 0.4975, 0.4994, 0.0034], ["Ga", 0.6674, 0.8307, 0.0004], ["Ga", 0.4958, 0.999, 0.0009], ["Ga", 0.6606, 0.3245, 0.0013], ["Ga", 0.8277, 0.6592, 0.9998], ["Ga", 0.83, 0.1612, 0.0001], ["N", 0.1629, 0.6652, 0.0136], ["N", 0.3274, 0.9988, 0.0124], ["N", 0.1635, 0.1658, 0.0127], ["N", 0.3298, 0.5001, 0.0138], ["N", 0.4987, 0.8318, 0.013], ["N", 0.4929, 0.3274, 0.0136], ["N", 0.6662, 0.6646, 0.0148], ["N", 0.8314, 0.9973, 0.0145], ["N", 0.6636, 0.1609, 0.0148], ["N", 0.8279, 0.4942, 0.0142], ["N", 0.9952, 0.8299, 0.0127], ["N", 0.9958, 0.3293, 0.014], ["Ga", 0.1663, 0.6674, 0.0553], ["Ga", 0.3321, 0.0006, 0.0543], ["Ga", 0.1671, 0.1667, 0.0544], ["Ga", 0.3322, 0.4998, 0.0555], ["Ga", 0.5004, 0.8335, 0.0552], ["Ga", 0.4983, 0.3311, 0.0551], ["Ga", 0.6675, 0.667, 0.0558], ["Ga", 0.8336, 1.0, 0.0555], ["Ga", 0.6667, 0.1659, 0.0557], ["Ga", 0.8324, 0.4995, 0.0556], ["Ga", 0.9996, 0.8331, 0.0546], ["Ga", 0.9995, 0.3322, 0.0553], ["N", 0.0, 0.5, 0.069], ["N", 0.1667, 0.8333, 0.069], ["N", 0.0, 0.0, 0.069], ["N", 0.1667, 0.3333, 0.069], ["N", 0.3333, 0.6667, 0.069], ["N", 0.3333, 0.1667, 0.069], ["N", 0.5, 0.5, 0.069], ["N", 0.6667, 0.8333, 0.069], ["N", 0.5, 0.0, 0.069], ["N", 0.6667, 0.3333, 0.069], ["N", 0.8333, 0.6667, 0.069], ["N", 0.8333, 0.1667, 0.069], ["Ga", 0.0, 0.5, 0.1107], ["Ga", 0.1667, 0.8333, 0.1107], ["Ga", 0.0, 0.0, 0.1107], ["Ga", 0.1667, 0.3333, 0.1107], ["Ga", 0.3333, 0.6667, 0.1107], ["Ga", 0.3333, 0.1667, 0.1107], ["Ga", 0.5, 0.5, 0.1107], ["Ga", 0.6667, 0.8333, 0.1107], ["Ga", 0.5, 0.0, 0.1107], ["Ga", 0.6667, 0.3333, 0.1107], ["Ga", 0.8333, 0.6667, 0.1107], ["Ga", 0.8333, 0.1667, 0.1107], ["N", 0.1667, 0.6667, 0.1243], ["N", 0.3333, 1.0, 0.1243], ["N", 0.1667, 0.1667, 0.1243], ["N", 0.3333, 0.5, 0.1243], ["N", 0.5, 0.8333, 0.1243], ["N", 0.5, 0.3333, 0.1243], ["N", 0.6667, 0.6667, 0.1243], ["N", 0.8333, 1.0, 0.1243], ["N", 0.6667, 0.1667, 0.1243], ["N", 0.8333, 0.5, 0.1243], ["N", 0.0, 0.8333, 0.1243], ["N", 1.0, 0.3333, 0.1243], ["Ga", 0.1667, 0.6667, 0.166], ["Ga", 0.3333, 1.0, 0.166], ["Ga", 0.1667, 0.1667, 0.166], ["Ga", 0.3333, 0.5, 0.166], ["Ga", 0.5, 0.8333, 0.166], ["Ga", 0.5, 0.3333, 0.166], ["Ga", 0.6667, 0.6667, 0.166], ["Ga", 0.8333, 1.0, 0.166], ["Ga", 0.6667, 0.1667, 0.166], ["Ga", 0.8333, 0.5, 0.166], ["Ga", 0.0, 0.8333, 0.166], ["Ga", 1.0, 0.3333, 0.166], ["N", 0.0, 0.5, 0.1797], ["N", 0.1667, 0.8333, 0.1797], ["N", 0.0, 0.0, 0.1797], ["N", 0.1667, 0.3333, 0.1797], ["N", 0.3333, 0.6667, 0.1797], ["N", 0.3333, 0.1667, 0.1797], ["N", 0.5, 0.5, 0.1797], ["N", 0.6667, 0.8333, 0.1797], ["N", 0.5, 0.0, 0.1797], ["N", 0.6667, 0.3333, 0.1797], ["N", 0.8333, 0.6667, 0.1797], ["N", 0.8333, 0.1667, 0.1797], ["Ga", 0.0, 0.5, 0.2214], ["Ga", 0.1667, 0.8333, 0.2214], ["Ga", 0.0, 0.0, 0.2214], ["Ga", 0.1667, 0.3333, 0.2214], ["Ga", 0.3333, 0.6667, 0.2214], ["Ga", 0.3333, 0.1667, 0.2214], ["Ga", 0.5, 0.5, 0.2214], ["Ga", 0.6667, 0.8333, 0.2214], ["Ga", 0.5, 0.0, 0.2214], ["Ga", 0.6667, 0.3333, 0.2214], ["Ga", 0.8333, 0.6667, 0.2214], ["Ga", 0.8333, 0.1667, 0.2214], ["N", 0.1667, 0.6667, 0.235], ["N", 0.3333, 1.0, 0.235], ["N", 0.1667, 0.1667, 0.235], ["N", 0.3333, 0.5, 0.235], ["N", 0.5, 0.8333, 0.235], ["N", 0.5, 0.3333, 0.235], ["N", 0.6667, 0.6667, 0.235], ["N", 0.8333, 1.0, 0.235], ["N", 0.6667, 0.1667, 0.235], ["N", 0.8333, 0.5, 0.235], ["N", 0.0, 0.8333, 0.235], ["N", 1.0, 0.3333, 0.235], ["H", 0.3333, 1.0, 0.2567], ["H", 0.1667, 0.1667, 0.2567], ["H", 0.3333, 0.5, 0.2567], ["H", 0.5, 0.8333, 0.2567], ["H", 0.6667, 0.6667, 0.2567], ["H", 0.6667, 0.1667, 0.2567], ["H", 0.8333, 0.5, 0.2567], ["H", 0.0, 0.8333, 0.2567], ["H", 1.0, 0.3333, 0.2567], ["Mg", 0.1555, 0.2023, 0.933], ["Mg", 0.0354, 0.2964, 0.8277], ["N", 0.7396, 0.4412, 0.7946], ["O", 0.8576, 0.8599, 0.6837], ["O", 0.442, 0.8089, 0.8454], ["N", 0.8478, 0.3202, 0.6831], ["O", 0.3773, 0.8735, 0.9014], ["O", 0.51, 0.4005, 0.7398], ["O", 0.241, 0.7125, 0.7465], ["O", 0.1582, 0.5163, 0.9036], ["Mg", 0.6246, 0.3296, 0.7164], ["Ta", 0.6607, 0.1307, 0.9402], ["O", 0.897, 0.8383, 0.7939], ["Ta", 0.8232, 0.9752, 0.9349], ["O", 0.538, 0.199, 0.6837], ["O", 0.0433, 0.6671, 0.7915], ["Ta", 0.1554, 0.5075, 0.9442], ["N", 0.6499, 0.3055, 0.9608], ["N", 0.5033, 0.674, 0.6849], ["O", 0.9111, 0.5271, 0.9008], ["O", 0.9954, 0.1628, 0.6823], ["Mg", 0.7101, 0.7407, 0.7762], ["O", 0.7133, 0.6807, 0.7367], ["O", 0.8999, 0.257, 0.7468], ["N", 0.2779, 0.0276, 0.755], ["O", 0.3834, 0.3976, 0.6886], ["N", 0.0207, 0.8151, 0.7383], ["Ta", 0.136, 0.0093, 0.7295], ["O", 0.3162, 0.6326, 0.7962], ["O", 0.4892, 0.9995, 0.9609], ["N", 0.1626, 0.3593, 0.9591], ["Mg", 0.3677, 0.2321, 0.8409], ["N", 0.9978, 0.4907, 0.6356], ["O", 0.9757, 0.6801, 0.6856], ["Ta", 0.5164, 0.8642, 0.8831], ["O", 0.0796, 0.1192, 0.7501], ["N", 0.8484, 0.6829, 0.6367], ["Mg", 0.8189, 0.1421, 0.8873], ["O", 0.3119, 0.8808, 0.7945], ["N", 0.8478, 0.4927, 0.7367], ["O", 0.0064, 0.8719, 0.859], ["O", 0.0747, 0.6214, 0.8467], ["Ta", 0.3341, 0.4841, 0.877], ["O", 0.4745, 0.6708, 0.8914], ["O", 0.3064, 0.6722, 0.9602], ["N", 0.6123, 0.2363, 0.7559], ["O", 0.382, 0.8718, 0.6831], ["Ta", 0.0031, 0.349, 0.6542], ["N", 0.8094, 0.1336, 0.9602], ["O", 0.741, 0.5757, 0.8625], ["Mg", 0.2587, 0.7245, 0.8258], ["O", 0.6915, 0.8198, 0.9622], ["O", 0.2741, 0.3357, 0.9012], ["O", 0.595, 0.8225, 0.7862], ["Mg", 0.3242, 0.855, 0.9416], ["O", 0.9907, 0.9975, 0.96], ["Ta", 0.8576, 0.6467, 0.7185], ["Ta", 0.4992, 0.8313, 0.6646], ["N", 0.8276, 0.8114, 0.9145], ["Ta", 0.4212, 0.7398, 0.7655], ["Mg", 0.6655, 0.1971, 0.8384], ["Mg", 0.9912, 0.207, 0.7759], ["O", 0.9099, 0.0912, 0.8144], ["O", 0.4219, 0.2345, 0.7987], ["Mg", 0.8474, 0.5113, 0.6585], ["O", 0.6609, 0.0375, 0.8601], ["O", 0.1749, 0.0254, 0.689], ["O", 0.5193, 0.0109, 0.6382], ["Mg", 0.5062, 0.341, 0.6585], ["Ta", 0.0026, 0.8237, 0.6573], ["N", 0.6801, 0.5298, 0.6908], ["Ta", 0.1569, 0.795, 0.7659], ["Ta", 0.9557, 0.9521, 0.8248], ["N", 0.1839, 0.3509, 0.6382], ["N", 0.7215, 0.2566, 0.9069], ["O", 0.9669, 0.2919, 0.8663], ["Ta", 0.6845, 0.3811, 0.8836], ["O", 0.5858, 0.0773, 0.8053], ["N", 0.166, 0.8634, 0.6386], ["Mg", 0.3402, 0.0107, 0.663], ["Mg", 0.3199, 0.4755, 0.8128], ["O", 0.6774, 0.0101, 0.6818], ["O", 0.1999, 0.4806, 0.8495], ["Ta", 0.8334, 0.9956, 0.663], ["Mg", 0.672, 0.6552, 0.9403], ["Mg", 0.9845, 0.8223, 0.9452], ["O", 0.5388, 0.2499, 0.8593], ["N", 0.6031, 0.4452, 0.9123], ["Mg", 0.2202, 0.164, 0.785], ["O", 0.8199, 0.3934, 0.8518], ["N", 0.324, 0.1911, 0.9545], ["Mg", 0.6112, 0.5934, 0.836], ["O", 0.3611, 0.672, 0.6388], ["O", 0.5196, 0.5055, 0.964], ["Ta", 0.5397, 0.5563, 0.713], ["N", 0.665, 0.9783, 0.915], ["O", 0.9632, 0.1138, 0.9115], ["N", 0.4187, 0.4397, 0.8471], ["N", 0.7489, 0.8275, 0.8467], ["Ta", 0.5058, 0.3439, 0.9463], ["O", 0.4962, 0.9369, 0.7509], ["O", 0.4961, 0.5022, 0.6382], ["O", 0.9257, 0.351, 0.799], ["Ta", 0.3234, 0.4991, 0.6634], ["Mg", 0.9904, 0.2939, 0.7112], ["Ta", 0.5658, 0.3923, 0.7795], ["Mg", 0.6311, 0.926, 0.8235], ["Ta", 0.8127, 0.352, 0.7659], ["O", 0.1538, 0.829, 0.9587], ["Mg", 0.9174, 0.5221, 0.8182], ["O", 0.3396, 0.1778, 0.6404], ["O", 0.4492, 0.6203, 0.7427], ["Ta", 0.0118, 0.4789, 0.8737], ["Ta", 0.4712, 0.0568, 0.7738], ["Ta", 0.6863, 0.186, 0.6633], ["O", 0.9939, 0.4936, 0.9614], ["Mg", 0.1663, 0.1634, 0.6601], ["O", 0.1601, 0.4526, 0.6861], ["O", 0.1716, 0.3076, 0.7968], ["N", 0.6803, 0.854, 0.6389], ["O", 0.6759, 0.3329, 0.6378], ["Mg", 0.827, 0.4763, 0.9405], ["O", 0.5634, 0.5531, 0.7945], ["O", 0.8304, 0.6425, 0.9602], ["N", 0.8405, 0.1698, 0.6373], ["Mg", 0.6727, 0.6713, 0.6562], ["O", 0.1557, 0.0727, 0.8228], ["O", 0.9962, 0.0012, 0.6381], ["Ta", 0.8308, 0.7658, 0.8748]]}, "definitions": "The barrier for holes is the channel's valence edge less the insulator's, and that for electrons is the insulator's conduction edge less the channel's. By our own rule, the glass's valence edge passes over one filled level for every 20 anions, which in oxides usually puts it 0.2 to 0.7 eV under the highest, and with nitrogen can put it further. Its conduction edge passes over up to as many empty levels that are spread over fewer than ten atoms.", "run_times": ["r²SCAN and HSE06 on the channel's crystal (4 atoms): 11 s on 16 vCPUs (Intel Xeon).", "melt, quench and vibrations of the glass with PET-MAD, 6 runs (111 atoms): 2,278 to 2,385 s each on 4 vCPUs (AMD EPYC).", "r²SCAN relaxation of the glass in the DFT code, 6 runs (111 atoms): 126 to 722 s each on 16 vCPUs (AMD EPYC, Intel Xeon).", "levels of the glass in the DFT code, once with HSE06 and twice with dielectric-dependent PBE0, 6 runs (111 atoms): 217 to 468 s each on 16 vCPUs (AMD EPYC, Intel Xeon).", "melt and quench of the insulator on the channel with PET-MAD, 10 runs (297 atoms): 1,344 to 1,800 s each on 16 vCPUs (AMD EPYC, Intel Xeon).", "r²SCAN relaxation of the stack in the DFT code, 10 runs (387 atoms): 414 to 1,627 s each on 16 vCPUs (AMD EPYC, Intel Xeon)."]}